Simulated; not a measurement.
{"formula": "SrMg2WN4", "space_group": "Pmn2_1", "property": "electric field gradients and quadrupole couplings", "method": {"name": "r²SCAN", "program": "dft", "known_error": "In our tests on 74 crystals, 83 quadrupole couplings of various elements lay typically 10% from the measured ones, and within 25% four times in five, though small ones can be far off."}, "notes": ["The gradients are for atoms at rest. Vzz is the tensor's principal value of largest size. A coupling is the size of eQVzz/h, for the isotope's tabulated quadrupole moment Q (Stone, IAEA, INDC(NDS)-0833, 2021). A site's number counts its element's sites in the structure's order.", "Spin–orbit coupling is left out, which can move the gradients at and beside W. In our tests it moved some heavy elements' by next to nothing, and Bi's in Bi₂Se₃ by over half.", "We haven't compared a gradient at W with measurement, so the known error doesn't cover it.", "The remaining notes are on the crystal's structure and ground state.", "The gap in r²SCAN is typically 20 to 30% too narrow, by our tests."], "caution": "Some of these results are doubtful; see the notes after them.", "structure": {"cell": {"a": 7.481, "b": 5.738, "c": 5.477}, "sites": [["Sr", "2a", 0, 0.1852, 0], ["Mg", "4b", 0.2472, 0.3285, 0.4843], ["W", "2a", 0, 0.804, 0.477], ["N", "2a", 0, 0.1317, 0.5234], ["N", "2a", 0, 0.7573, 0.139], ["N", "4b", 0.2014, 0.6643, 0.6108]], "relaxed_in": "r²SCAN", "starting_structure": "a calculated one from the Alexandria database"}, "values": {"sites": {"Sr": {"Vzz_1e21_V_per_m2": 5.66, "asymmetry": 0.95, "isotope": "87Sr", "quadrupole_coupling_size_MHz": 41.7, "highest_NQR_line_MHz": 6.42}, "Mg": {"Vzz_1e21_V_per_m2": 0.95, "asymmetry": 0.11, "isotope": "25Mg", "quadrupole_coupling_size_MHz": 4.55, "highest_NQR_line_MHz": 1.36}, "W": {"Vzz_1e21_V_per_m2": -14.2, "asymmetry": 0.48}, "N1": {"Vzz_1e21_V_per_m2": -1.39, "asymmetry": 0.8, "Vzz_axis": "at 27° to its shortest bond (to W)", "isotope": "14N", "quadrupole_coupling_size_MHz": 0.689, "highest_NQR_line_MHz": 0.655}, "N2": {"Vzz_1e21_V_per_m2": -1.1, "asymmetry": 0.83, "Vzz_axis": "towards a neighbouring W", "isotope": "14N", "quadrupole_coupling_size_MHz": 0.545, "highest_NQR_line_MHz": 0.523}, "N3": {"Vzz_1e21_V_per_m2": -1.31, "asymmetry": 0.5, "Vzz_axis": "at 32° to its shortest bond (to W)", "isotope": "14N", "quadrupole_coupling_size_MHz": 0.649, "highest_NQR_line_MHz": 0.568}}}, "ground_state": {"method": "r²SCAN", "program": "dft", "energy_above_hull_meV_per_atom": 23, "magnetic_order": "none"}, "notes_on_the_results": {"notes": ["By Löwdin's projections, N1's p orbital along the axis of Vzz holds 1.48 electrons, and the two across it 1.50 each on average; N2's p orbital along the axis of Vzz holds 1.46 electrons, and the two across it 1.50 each on average; N3's p orbital along the axis of Vzz holds 1.48 electrons, and the two across it 1.51 each on average. These counts move charge from anions to cations, so they compare only between sites with like neighbours, and to about 0.03 electron. In our tests an imbalance of under 0.2 electron followed the gradient poorly.", "Where the asymmetry is near 1, Vzz's sign and axis say little."]}, "run_times": {"this_property": ["r²SCAN single point with electric field gradients (16 atoms, 160 k-points): 23 s on 4 vCPUs (AMD EPYC).", "r²SCAN single point (16 atoms, 160 k-points): 32 s on 4 vCPUs (AMD EPYC).", "Together these used 3.7 vCPU-minutes."]}}